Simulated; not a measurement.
{"material": "Bi(0001) on Si₃N₄(10−10) (α-silicon nitride structure)", "family": "metal films on covalent crystals", "design": {"metal": "Bi(0001)", "substrate": "alpha-Si3N4(10-10)"}, "interface": "Bi(0001) on Si₃N₄(10−10) (α-silicon nitride structure)", "metal_structure": "α-arsenic", "model": "A clean film on a clean face, at 0 K. It is strained to a common cell with at least six of its atoms to a layer, and never to a smaller one or a multiple of that, even where the two lattices match, so it usually meets the face at many different sites. The work of adhesion is the work to part them, or twice the metal's surface energy if that is less. The contact angle follows from it by the Young–Dupré equation.", "method": "r²SCAN+rVV10 with PAW, in the DFT code. The learned potential PET-MAD searched for the face's reconstruction and the film's placing, and DFT relaxed the lowest that it found, with the ceramic's lower half held and the film's outer layers rigid. There is no dipole correction. The search had left different reconstructions on the slab's top and its underside, and the film was laid on each. The first is the top's, and the second is the underside's, copied to the top. The work is counted from the more stable interface, which is the second, to the lower of the two bare slabs and of the two free films. The structures, the distances and the work before the sides relax are that interface's. The ceramic's surface energy is that of a slab with the lower of those two reconstructions on both sides, by r²SCAN+rVV10, with its own PAW datasets and a smooth cutoff centred on 510 eV. Each material's crystal, the ceramic's surface energy and the metal's were calculated once beforehand, and aren't among this design's timed runs. The crystals are from the DFT code, and a surface energy whose method isn't given above is from the DFT code.", "check_against_measurements": {"summary": "This method failed its check. The work of adhesion was compared with published wetting, mostly read at second hand. Nearly all is of liquid drops, whose works were divided by 0.78, the median ratio of the liquids' measured tensions to the calculated surface energies. On 27 pairs, changes were 0.65 J/m² off, where 0.45 was allowed and predicting none gives 0.61, and the values were 0.7 J/m² too high on average, perhaps because the measured faces were oxidised. Changes of metal on one crystal were 0.44 off, against 0.70, and changes of crystal 0.92, against 0.36. The angle was not scored, and the height and the barrier are unchecked. Only six of the listed crystals were compared, and no film of Sb, Bi or a compound.", "properties": {}}, "known_limit": "The work to part is the strained film's, while the metal's surface energy is the unstrained one. The contact angle, the cap on the work of adhesion and any interface energy therefore mix the two, and may be biased where the strain changes the film's area by over 5%, as it does in this cell. The size of that bias wasn't calculated.", "warnings": ["There is no spin–orbit coupling, which weakens the bonds of metallic bismuth, and lowers the conduction edge of a compound of lead or bismuth."], "caution": "Some of these results are doubtful; see the notes after them.", "work_of_adhesion_J_per_m2": 0.44, "work_to_part_J_per_m2": 0.44, "work_to_part_before_sides_relax_J_per_m2": 0.76, "work_to_part_by_PET_MAD_J_per_m2": 0.18, "given_back_as_sides_relax_J_per_m2": {"film": 0.04, "ceramic": 0.28}, "contact_angle_degrees": null, "metal_surface_energy_J_per_m2": 0.31, "ceramic_surface_energy_mean_of_both_faces_J_per_m2": 2.9, "first_layer_above_highest_ceramic_atom_angstrom": 2.41, "first_layer_to_nearest_ceramic_atom": {"Bi–Si": {"least_angstrom": 2.76, "mean_angstrom": 3.52, "film_atoms": 8, "film_atoms_near_the_least": 2, "near_means_within_angstrom": 0.35}, "Bi–N": {"least_angstrom": 2.92, "mean_angstrom": 3.28, "film_atoms": 8, "film_atoms_near_the_least": 4, "near_means_within_angstrom": 0.35}}, "in_the_top_angstrom_of_a_cell_of_the_bare_face": "5 N and 2 Si, for the reconstruction under the film", "area_angstrom2": 130.4, "film_principal_strains": [-0.0112, -0.0686], "angle_as_laid_between_film_shortest_in_plane_bond_and_face_shortest_repeat_degrees": 0.0, "k_mesh": [3, 2, 1], "electron_barrier_with_HSE06_edges_eV": 3.43, "ceramic_HSE06_gap_on_its_mesh_eV": 6.14, "barrier_range_over_the_middle_atoms_eV": 0.9, "barrier_definition": "The bulk's HSE06 conduction edge, lined up on the electrostatic potential at the slab's middle atoms, less the slab's r²SCAN+rVV10 Fermi level. The range is the span of those atoms' line-ups. That span is between single sites of a thin, relaxed slab, and isn't the mean's error. In 173 test designs the innermost atoms alone moved the mean by at most about 0.25 eV.", "crystals": ["Si₃N₄ is indexed in P31c, with a = 7.742 Å, c = 5.614 Å, as DFT relaxed it. It started from the Materials Project's entry mp-2245, which PET-MAD relaxed first.", "Bi is indexed in R-3m, with a = 4.521 Å, c = 12.034 Å, as DFT relaxed it. It started from the Crystallography Open Database's entry 9009658, which PET-MAD relaxed first."], "structure_relaxed_by_PET_MAD": {"cell_angstrom": [[-7.742, 0.0, 0.0], [0.0, -16.843, 0.0], [0.0, 0.0, 36.045]], "elements": ["Si", "Si", "Si", "Si", "Si", "Si", "N", "N", "N", "N", "N", "N", "N", "N", "N", "N", "N", "N", "N", "N", "N", "Si", "Si", "Si", "Si", "Si", "Si", "Si", "Si", "Si", "Si", "Si", "Si", "N", "N", "N", "N", "N", "N", "N", "N", "N", "N", "N", "N", "N", "N", "N", "N", "N", "N", "Si", "Si", "Si", "Si", "Si", "Si", "Si", "Si", "Si", "Si", "Si", "Si", "N", "N", "N", "N", "N", "N", "N", "N", "N", "N", "N", "N", "N", "N", "N", "Si", "Si", "Si", "Si", "Si", "Si", "Si", "Si", "Si", "Si", "Si", "Si", "N", "N", "N", "N", "N", "N", "N", "N", "N", "N", "N", "N", "N", "N", "N", "Si", "Si", "Si", "Si", "Si", "Si", "Si", "Si", "Si", "Si", "Si", "Si", "N", "N", "N", "N", "N", "N", "N", "N", "N", "N", "N", "N", "N", "N", "N", "N", "N", "N", "Si", "Si", "Si", "Si", "Si", "Si", "Si", "Si", "Si", "Si", "Si", "Si", "N", "N", "N", "N", "N", "N", "N", "N", "N", "N", "N", "N", "N", "N", "N", "Si", "Si", "Si", "Si", "Si", "Si", "Bi", "Bi", "Bi", "Bi", "Bi", "Bi", "Bi", "Bi", "Bi", "Bi", "Bi", "Bi", "Bi", "Bi", "Bi", "Bi", "Bi", "Bi", "Bi", "Bi", "Bi", "Bi", "Bi", "Bi", "Bi", "Bi", "Bi", "Bi", "Bi", "Bi", "Bi", "Bi", "Bi", "Bi", "Bi", "Bi", "Bi", "Bi", "Bi", "Bi", "Bi", "Bi", "Bi", "Bi", "Bi", "Bi", "Bi", "Bi"], "positions_angstrom": [[-2.397, -8.589, 6.534], [-2.397, -2.974, 6.534], [-2.397, -14.203, 6.534], [-4.316, -6.738, 6.71], [-4.316, -1.124, 6.71], [-4.316, -12.353, 6.71], [-6.486, -8.555, 5.5], [-6.486, -2.94, 5.5], [-6.486, -14.169, 5.5], [-5.366, -5.536, 5.989], [-5.366, -16.764, 5.989], [-5.366, -11.15, 5.989], [-3.924, -8.261, 5.928], [-3.924, -2.646, 5.928], [-3.924, -13.875, 5.928], [-1.309, -9.82, 6.053], [-1.309, -4.205, 6.053], [-1.309, -15.434, 6.053], [-1.311, -7.289, 6.152], [-1.311, -1.675, 6.152], [-1.311, -12.903, 6.152], [-0.106, -8.535, 6.346], [-0.106, -2.92, 6.346], [-0.106, -14.149, 6.346], [-1.415, -5.728, 6.854], [-1.415, -0.114, 6.854], [-1.415, -11.342, 6.854], [-6.213, -5.592, 7.577], [-6.213, -16.82, 7.577], [-6.213, -11.206, 7.577], [-5.227, -3.794, 6.013], [-5.227, -15.023, 6.013], [-5.227, -9.408, 6.013], [-3.04, -5.784, 7.486], [-3.04, -0.17, 7.486], [-3.04, -11.398, 7.486], [-5.354, -6.969, 8.086], [-5.354, -1.355, 8.086], [-5.354, -12.583, 8.086], [-0.1, -5.645, 8.052], [-0.1, -0.031, 8.052], [-0.1, -11.26, 8.052], [-7.652, -8.493, 8.14], [-7.652, -2.879, 8.14], [-7.652, -14.108, 8.14], [-5.274, -9.738, 8.033], [-5.274, -4.123, 8.033], [-5.274, -15.352, 8.033], [-2.644, -8.797, 8.268], [-2.644, -3.182, 8.268], [-2.644, -14.411, 8.268], [-3.626, -10.168, 8.594], [-3.626, -4.553, 8.594], [-3.626, -15.782, 8.594], [-6.079, -8.352, 8.725], [-6.079, -2.738, 8.725], [-6.079, -13.967, 8.725], [-1.23, -8.552, 9.21], [-1.23, -2.937, 9.21], [-1.23, -14.166, 9.21], [-0.337, -5.706, 9.775], [-0.337, -0.091, 9.775], [-0.337, -11.32, 9.775], [-1.194, -9.927, 10.279], [-1.194, -4.313, 10.279], [-1.194, -15.541, 10.279], [-1.208, -7.139, 10.213], [-1.208, -1.525, 10.213], [-1.208, -12.753, 10.213], [-3.872, -10.427, 10.279], [-3.872, -4.813, 10.279], [-3.872, -16.041, 10.279], [-6.017, -8.585, 10.432], [-6.017, -2.97, 10.432], [-6.017, -14.199, 10.432], [-6.566, -5.803, 10.652], [-6.566, -0.189, 10.652], [-6.566, -11.418, 10.652], [-5.442, -10.128, 10.974], [-5.442, -4.514, 10.974], [-5.442, -15.742, 10.974], [-2.522, -10.128, 11.358], [-2.522, -4.514, 11.358], [-2.522, -15.742, 11.358], [-6.393, -7.321, 11.523], [-6.393, -1.707, 11.523], [-6.393, -12.935, 11.523], [-1.574, -7.336, 11.896], [-1.573, -1.722, 11.896], [-1.573, -12.951, 11.897], [-2.71, -8.616, 12.234], [-2.709, -3.002, 12.233], [-2.709, -14.231, 12.235], [-2.168, -5.794, 12.459], [-2.165, -0.18, 12.457], [-2.168, -11.409, 12.458], [-0.001, -7.622, 12.604], [0.0, -2.01, 12.604], [-0.0, -13.238, 12.604], [-5.091, -9.944, 12.672], [-5.092, -4.33, 12.671], [-5.093, -15.558, 12.671], [-5.084, -7.119, 12.63], [-5.083, -1.503, 12.627], [-5.082, -12.732, 12.628], [-4.218, -8.509, 13.107], [-4.218, -2.894, 13.104], [-4.218, -14.124, 13.106], [-5.108, -5.74, 13.676], [-5.109, -0.126, 13.673], [-5.107, -11.356, 13.676], [-2.221, -5.554, 14.153], [-2.217, -16.782, 14.15], [-2.221, -11.168, 14.151], [-7.502, -7.355, 14.288], [-7.5, -1.742, 14.288], [-7.502, -12.973, 14.289], [-6.526, -5.974, 14.623], [-6.524, -0.362, 14.624], [-6.525, -11.592, 14.621], [-1.415, -6.934, 14.874], [-1.413, -1.322, 14.869], [-1.417, -12.551, 14.87], [-3.793, -5.687, 14.763], [-3.792, -0.072, 14.754], [-3.793, -11.299, 14.763], [-3.986, -8.456, 14.84], [-3.989, -2.842, 14.835], [-3.988, -14.07, 14.837], [-1.5, -9.783, 14.811], [-1.5, -4.168, 14.81], [-1.497, -15.398, 14.814], [-6.918, -8.588, 15.406], [-6.92, -2.971, 15.412], [-6.923, -14.201, 15.416], [-1.367, -12.222, 16.852], [-1.361, -6.608, 16.861], [-1.359, -0.996, 16.852], [-2.36, -8.404, 15.314], [-2.363, -2.79, 15.308], [-2.362, -14.021, 15.311], [-5.292, -8.535, 16.034], [-5.29, -2.92, 16.032], [-5.292, -14.15, 16.034], [-3.985, -5.734, 16.539], [-3.984, -0.115, 16.526], [-3.984, -11.341, 16.542], [-5.191, -10.094, 16.758], [-5.187, -4.479, 16.757], [-5.187, -15.709, 16.753], [-5.194, -7.012, 16.848], [-5.184, -1.398, 16.844], [-5.188, -12.626, 16.848], [-0.065, -11.06, 16.961], [-0.065, -5.436, 16.967], [-0.06, -16.674, 16.972], [-1.523, -8.36, 16.914], [-1.534, -2.744, 16.91], [-1.532, -13.97, 16.914], [-2.636, -5.779, 17.425], [-2.625, -0.142, 17.396], [-2.633, -11.385, 17.428], [-0.45, -9.537, 16.168], [-0.455, -3.92, 16.17], [-0.456, -15.152, 16.18], [-6.276, -11.393, 16.346], [-6.279, -5.774, 16.348], [-6.276, -0.164, 16.35], [-7.447, -2.15, 20.286], [-11.371, -0.016, 20.298], [-7.468, -6.389, 20.317], [-11.331, -4.234, 20.18], [-7.47, -10.546, 20.333], [-11.312, -8.479, 20.238], [-7.447, -14.772, 20.336], [-11.345, -12.688, 20.271], [-8.832, -4.25, 21.927], [-12.662, -2.175, 21.979], [-8.828, -8.457, 22.015], [-12.616, -6.342, 21.909], [-8.823, -12.668, 21.99], [-12.644, -10.558, 21.969], [-8.818, -0.055, 21.963], [-12.678, -14.756, 22.05], [-10.372, -2.149, 24.921], [-6.501, -0.044, 24.921], [-10.372, -6.36, 24.921], [-6.501, -4.254, 24.921], [-10.372, -10.57, 24.921], [-6.501, -8.465, 24.921], [-10.372, -14.781, 24.921], [-6.501, -12.676, 24.921], [-7.792, -2.149, 26.534], [-11.663, -0.044, 26.534], [-7.792, -6.36, 26.534], [-11.663, -4.254, 26.534], [-7.792, -10.57, 26.534], [-11.663, -8.465, 26.534], [-7.792, -14.781, 26.534], [-11.663, -12.676, 26.534], [-9.082, -4.254, 28.932], [-12.953, -2.149, 28.932], [-9.082, -8.465, 28.932], [-12.953, -6.36, 28.932], [-9.082, -12.676, 28.932], [-12.953, -10.57, 28.932], [-9.082, -0.044, 28.932], [-12.953, -14.781, 28.932], [-10.372, -2.149, 30.545], [-6.501, -0.044, 30.545], [-10.372, -6.36, 30.545], [-6.501, -4.254, 30.545], [-10.372, -10.57, 30.545], [-6.501, -8.465, 30.545], [-10.372, -14.781, 30.545], [-6.501, -12.676, 30.545]]}, "structure_relaxed_by_DFT": {"cell_angstrom": [[-7.742, 0.0, 0.0], [0.0, -16.843, 0.0], [0.0, 0.0, 36.045]], "elements": ["Si", "Si", "Si", "Si", "Si", "Si", "N", "N", "N", "N", "N", "N", "N", "N", "N", "N", "N", "N", "N", "N", "N", "Si", "Si", "Si", "Si", "Si", "Si", "Si", "Si", "Si", "Si", "Si", "Si", "N", "N", "N", "N", "N", "N", "N", "N", "N", "N", "N", "N", "N", "N", "N", "N", "N", "N", "Si", "Si", "Si", "Si", "Si", "Si", "Si", "Si", "Si", "Si", "Si", "Si", "N", "N", "N", "N", "N", "N", "N", "N", "N", "N", "N", "N", "N", "N", "N", "Si", "Si", "Si", "Si", "Si", "Si", "Si", "Si", "Si", "Si", "Si", "Si", "N", "N", "N", "N", "N", "N", "N", "N", "N", "N", "N", "N", "N", "N", "N", "Si", "Si", "Si", "Si", "Si", "Si", "Si", "Si", "Si", "Si", "Si", "Si", "N", "N", "N", "N", "N", "N", "N", "N", "N", "N", "N", "N", "N", "N", "N", "N", "N", "N", "Si", "Si", "Si", "Si", "Si", "Si", "Si", "Si", "Si", "Si", "Si", "Si", "N", "N", "N", "N", "N", "N", "N", "N", "N", "N", "N", "N", "N", "N", "N", "Si", "Si", "Si", "Si", "Si", "Si", "Bi", "Bi", "Bi", "Bi", "Bi", "Bi", "Bi", "Bi", "Bi", "Bi", "Bi", "Bi", "Bi", "Bi", "Bi", "Bi", "Bi", "Bi", "Bi", "Bi", "Bi", "Bi", "Bi", "Bi", "Bi", "Bi", "Bi", "Bi", "Bi", "Bi", "Bi", "Bi", "Bi", "Bi", "Bi", "Bi", "Bi", "Bi", "Bi", "Bi", "Bi", "Bi", "Bi", "Bi", "Bi", "Bi", "Bi", "Bi"], "positions_angstrom": [[-2.397, -8.589, 6.534], [-2.397, -2.974, 6.534], [-2.397, -14.203, 6.534], [-4.316, -6.738, 6.71], [-4.316, -1.124, 6.71], [-4.316, -12.353, 6.71], [-6.486, -8.555, 5.5], [-6.486, -2.94, 5.5], [-6.486, -14.169, 5.5], [-5.366, -5.536, 5.989], [-5.366, -16.764, 5.989], [-5.366, -11.15, 5.989], [-3.924, -8.261, 5.928], [-3.924, -2.646, 5.928], [-3.924, -13.875, 5.928], [-1.309, -9.82, 6.053], [-1.309, -4.205, 6.053], [-1.309, -15.434, 6.053], [-1.311, -7.289, 6.152], [-1.311, -1.675, 6.152], [-1.311, -12.903, 6.152], [-0.106, -8.535, 6.346], [-0.106, -2.92, 6.346], [-0.106, -14.149, 6.346], [-1.415, -5.728, 6.854], [-1.415, -0.114, 6.854], [-1.415, -11.342, 6.854], [-6.213, -5.592, 7.577], [-6.213, -16.82, 7.577], [-6.213, -11.206, 7.577], [-5.227, -3.794, 6.013], [-5.227, -15.023, 6.013], [-5.227, -9.408, 6.013], [-3.04, -5.784, 7.486], [-3.04, -0.17, 7.486], [-3.04, -11.398, 7.486], [-5.354, -6.969, 8.086], [-5.354, -1.355, 8.086], [-5.354, -12.583, 8.086], [-0.1, -5.645, 8.052], [-0.1, -0.031, 8.052], [-0.1, -11.26, 8.052], [-7.652, -8.493, 8.14], [-7.652, -2.879, 8.14], [-7.652, -14.108, 8.14], [-5.274, -9.738, 8.033], [-5.274, -4.123, 8.033], [-5.274, -15.352, 8.033], [-2.644, -8.797, 8.268], [-2.644, -3.182, 8.268], [-2.644, -14.411, 8.268], [-3.626, -10.168, 8.594], [-3.626, -4.553, 8.594], [-3.626, -15.782, 8.594], [-6.079, -8.352, 8.725], [-6.079, -2.738, 8.725], [-6.079, -13.967, 8.725], [-1.23, -8.552, 9.21], [-1.23, -2.937, 9.21], [-1.23, -14.166, 9.21], [-0.337, -5.706, 9.775], [-0.337, -0.091, 9.775], [-0.337, -11.32, 9.775], [-1.194, -9.927, 10.279], [-1.194, -4.313, 10.279], [-1.194, -15.541, 10.279], [-1.208, -7.139, 10.213], [-1.208, -1.525, 10.213], [-1.208, -12.753, 10.213], [-3.872, -10.427, 10.279], [-3.872, -4.813, 10.279], [-3.872, -16.041, 10.279], [-6.017, -8.585, 10.432], [-6.017, -2.97, 10.432], [-6.017, -14.199, 10.432], [-6.566, -5.803, 10.652], [-6.566, -0.189, 10.652], [-6.566, -11.418, 10.652], [-5.442, -10.128, 10.974], [-5.442, -4.514, 10.974], [-5.442, -15.742, 10.974], [-2.522, -10.128, 11.358], [-2.522, -4.514, 11.358], [-2.522, -15.742, 11.358], [-6.393, -7.321, 11.523], [-6.393, -1.707, 11.523], [-6.393, -12.935, 11.523], [-1.576, -7.331, 11.922], [-1.575, -1.724, 11.919], [-1.581, -12.949, 11.901], [-2.718, -8.625, 12.222], [-2.725, -3.004, 12.212], [-2.719, -14.227, 12.23], [-2.189, -5.784, 12.442], [-2.192, -0.171, 12.433], [-2.168, -11.406, 12.466], [0.017, -7.643, 12.567], [0.019, -2.024, 12.567], [-0.008, -13.24, 12.601], [-5.095, -9.956, 12.671], [-5.1, -4.346, 12.673], [-5.103, -15.575, 12.675], [-5.081, -7.123, 12.627], [-5.08, -1.504, 12.622], [-5.084, -12.739, 12.62], [-4.216, -8.513, 13.118], [-4.224, -2.906, 13.106], [-4.232, -14.138, 13.105], [-5.126, -5.757, 13.695], [-5.126, -0.15, 13.699], [-5.124, -11.367, 13.678], [-2.224, -5.6, 14.161], [-2.225, -16.856, 14.147], [-2.231, -11.16, 14.169], [-7.544, -7.384, 14.268], [-7.544, -1.782, 14.273], [-7.516, -13.006, 14.294], [-6.552, -6.014, 14.63], [-6.548, -0.406, 14.64], [-6.538, -11.632, 14.623], [-1.462, -7.047, 14.631], [-1.466, -1.45, 14.615], [-1.432, -12.57, 14.868], [-3.804, -5.721, 14.777], [-3.798, -0.1, 14.778], [-3.808, -11.322, 14.756], [-3.996, -8.469, 14.851], [-4.013, -2.858, 14.832], [-4.01, -14.094, 14.834], [-1.552, -9.793, 14.881], [-1.555, -4.206, 14.836], [-1.523, -15.451, 14.8], [-6.939, -8.628, 15.382], [-6.956, -3.011, 15.4], [-6.951, -14.244, 15.412], [-1.39, -12.259, 16.823], [-1.316, -6.638, 17.564], [-1.308, -1.106, 17.545], [-2.349, -8.33, 15.326], [-2.363, -2.756, 15.284], [-2.378, -14.07, 15.288], [-5.32, -8.559, 16.012], [-5.326, -2.958, 16.008], [-5.322, -14.194, 16.034], [-4.002, -5.773, 16.542], [-3.983, -0.168, 16.55], [-4.005, -11.365, 16.526], [-5.213, -10.121, 16.757], [-5.214, -4.517, 16.749], [-5.2, -15.753, 16.759], [-5.236, -7.046, 16.855], [-5.21, -1.446, 16.86], [-5.218, -12.656, 16.839], [-0.095, -11.093, 16.951], [-0.116, -5.452, 16.983], [-0.104, -16.724, 16.995], [-1.509, -8.298, 16.928], [-1.569, -2.731, 16.881], [-1.548, -14.007, 16.888], [-2.724, -5.811, 17.538], [-2.677, -0.205, 17.511], [-2.66, -11.442, 17.419], [-0.478, -9.53, 16.195], [-0.512, -3.957, 16.172], [-0.495, -15.234, 16.171], [-6.305, -11.418, 16.349], [-6.336, -5.808, 16.36], [-6.316, -0.217, 16.375], [-7.904, -1.941, 19.939], [-11.815, 0.195, 20.049], [-8.01, -6.469, 20.112], [-11.763, -4.035, 19.64], [-7.959, -10.45, 20.11], [-11.717, -8.475, 19.831], [-7.845, -14.621, 20.053], [-11.832, -12.639, 20.049], [-9.369, -4.116, 21.437], [-12.963, -2.068, 21.654], [-9.415, -8.461, 21.822], [-12.936, -6.216, 21.384], [-9.295, -12.596, 21.736], [-13.104, -10.433, 21.686], [-9.257, 0.112, 21.668], [-13.171, -14.64, 21.884], [-10.772, -2.067, 24.347], [-6.901, 0.038, 24.347], [-10.772, -6.278, 24.347], [-6.901, -4.172, 24.347], [-10.772, -10.488, 24.347], [-6.901, -8.383, 24.347], [-10.772, -14.699, 24.347], [-6.901, -12.594, 24.347], [-8.191, -2.067, 25.96], [-12.062, 0.038, 25.96], [-8.191, -6.278, 25.96], [-12.062, -4.172, 25.96], [-8.191, -10.488, 25.96], [-12.062, -8.383, 25.96], [-8.191, -14.699, 25.96], [-12.062, -12.594, 25.96], [-9.481, -4.172, 28.358], [-13.352, -2.067, 28.358], [-9.481, -8.383, 28.358], [-13.352, -6.278, 28.358], [-9.481, -12.594, 28.358], [-13.352, -10.488, 28.358], [-9.481, 0.038, 28.358], [-13.352, -14.699, 28.358], [-10.772, -2.067, 29.971], [-6.901, 0.038, 29.971], [-10.772, -6.278, 29.971], [-6.901, -4.172, 29.971], [-10.772, -10.488, 29.971], [-6.901, -8.383, 29.971], [-10.772, -14.699, 29.971], [-6.901, -12.594, 29.971]]}, "notes_on_the_results": {"warnings": ["The face's reconstructions come from short searches, so the film or the bare face may prefer yet another."], "why_null": "Values of contact_angle_degrees that aren't known to be sound are left out."}, "run_times": ["search of a film's placings with PET-MAD (216 atoms): 308 s on 16 vCPUs (AMD EPYC).", "r²SCAN+rVV10 relaxation of a slab, 5 runs (48 to 216 atoms): 72 to 842 s each on 16 vCPUs (AMD EPYC, Intel Xeon).", "r²SCAN+rVV10 single point of a bare slab, 2 runs (168 atoms): 61 to 153 s each on 16 vCPUs (AMD EPYC, Intel Xeon).", "r²SCAN+rVV10 single point of a bare film in the DFT code, 2 runs (48 atoms): 44 to 93 s each on 16 vCPUs (AMD EPYC, Intel Xeon).", "r²SCAN+rVV10 single point of a joined cell, 2 runs (216 atoms): 127 to 237 s each on 32 vCPUs (Intel Xeon).", "r²SCAN+rVV10 single point of a crystal (28 atoms): 23 s on 16 vCPUs (Intel Xeon).", "HSE06 single point of a crystal (28 atoms): 81 s on 16 vCPUs (Intel Xeon).", "search of a film's placings with PET-MAD (216 atoms): 115 s on 16 vCPUs (AMD EPYC).", "r²SCAN+rVV10 relaxation of a joined cell (216 atoms): 2,825 s on 32 vCPUs (Intel Xeon).", "r²SCAN+rVV10 relaxation of a bare slab, 2 runs (168 atoms): 210 to 1,013 s each on 16 vCPUs (Intel Xeon).", "r²SCAN+rVV10 relaxation of a bare film in the DFT code, 2 runs (48 atoms): 160 to 524 s each on 16 vCPUs (AMD EPYC, Intel Xeon)."]}